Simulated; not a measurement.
{"material": "A free film of monoclinic (P2₁/c) HfO2 with (-101) faces, 8 layers of cations thick, at its crystal's own lattice, with 1 × (H2O taken up) on each face of the cell", "series": ["A free film of monoclinic (P2₁/c) HfO2 with (-101) faces, 8 layers of cations thick, at its crystal's own lattice, with both faces ended alike. What changes is the ending.", "A free film of HfO2 with faces that come from the fluorite cube's {110}, 8 layers of cations thick, at its crystal's own lattice, with 1 × (H2O taken up) on each face of the cell. What changes is the phase and its face.", "A free film of a compound in the phase monoclinic (P2₁/c) with (-101) faces, 8 layers of cations thick, at its crystal's own lattice, with 1 × (H2O taken up) on each face of the cell. What changes is the compound.", "A free film of monoclinic (P2₁/c) HfO2 with (-101) faces, 8 layers of cations thick, at its crystal's own lattice, with n × (H2O taken up) on each face of the cell. What changes is the number n."], "method": "Plane-wave PAW DFT in VASP 6.6.1, with static nuclei and a 600 eV cutoff, on a neutral periodic film of Hf16O34H4 with 14 Å of vacuum and a dipole correction. It was cut from the crystal's r²SCAN+rVV10 structure (indexed on a cell of 5.087, 5.183 and 5.249 Å at 90.0°, 99.3° and 90.0°), with a face of 5.183 × 6.693 Å at 90.0°. Energies are on a 2×1 k-mesh that is shifted off Γ. Levels are on a 2×2 one with Γ, which can miss a band's edge, and so are HSE06's energies, as differences from r²SCAN+rVV10's. One-shot HSE06 is HSE06's energy and levels on r²SCAN+rVV10's orbitals, without self-consistency. There is no vibrational energy, substrate or electrode. The learned potential PET-MAD, with an electrostatic term of ours, relaxed 663 arrangements of a face on 2 cuts of the crystal, with the inside held, and then 64 whole films. With its steps, r²SCAN+rVV10 relaxed 3 structures, and this is the lowest that keeps the phase. The others ended +0.03 and +0.06 eV from it. No larger cell was searched, and no other phase unless the film fell into it. Every atom was free, with no symmetry. The other functionals' values are single points on that structure and on its crystal's. By our own marks, a film keeps its phase if at most a twentieth of its middle layers' bonds break, as few are new, and as vectors they lie within 0.42 Å of the crystal's on average. A bond that moves by over 1.2 Å counts as broken.", "known_errors": ["r²SCAN+rVV10's adsorption energies of water, with no vibrations, against 10 heats measured on oxides' powders: 39% off on average (our mark is 25%), and 10 are too large in size; the changes between them are 59% off (mark 50%), and 26 of 33 go the right way. This missed our marks.", "r²SCAN+rVV10's adsorption energies of water and ammonia, with no vibrations, against 6 from thermal desorption off single faces of TiO2 and MgO: 24% off on average (our mark is 25%), and 5 are too large in size; the changes between them are 40% off (mark 50%), and 6 of 6 go the right way. This met our marks.", "r²SCAN+rVV10's surface energies with water, against 7 measured on powders: 62% off on average (our mark is 25%), and 0 are too large in size; the changes between them are 92% off (mark 50%), and 13 of 17 go the right way. This missed our marks.", "The crystals' ionisation energies in HSE06, one-shot or self-consistent, against 9 from photoemission on oxides and GaN: 7% off on average (our mark is 10%), and 3 are too large in size; the changes between them are 71% off (mark 50%), and 24 of 27 go the right way. This missed our marks.", "A search with twice the effort, from another seed, found a lower form, by over 0.02 J/m², in 3 of 34 films with an ending or moved ions that keep their phase. The largest gain was 0.09 J/m², or 8% of their mean surface energy.", "The records give the forms so found, but a film with no such start may have missed as much.", "With hydrogen on the faces, the levels depend on which of several nearly tied arrangements is lowest. In 33 of our first 94 watered films with several forms, those within 0.1 eV of each other differed by over 0.5 eV in the vacuum's step, and by up to 1.9 eV, or 30% of an ionisation energy.", "In PBEsol, Quantum ESPRESSO's energies for each area differ from VASP's by 1.1% on average, in 82 of our bare films.", "On average over the 348 of our bare HfO2 films that had both, one-shot HSE06 differs from self-consistent HSE06 by 0.3% in the energy for each area, +0.05 eV (+0.6%) in the ionisation energy and +0.13 eV (+2.5%) in the gap.", "Another code, our DFT code, with its own PAW files, puts the polar, antipolar and tetragonal crystals' r²SCAN+rVV10 energies over the monoclinic's within 2.1 meV per cation of VASP's, and within 3.5%."], "thickness_at_the_crystal's_density_nm": 1.57, "r²SCAN+rVV10_phase": "Of the 78 bonds that its middle has as cut, it has broken 0, and it has made 0 new. As vectors they lie 0.07 Å from the crystal's. The coordination there is 6.7. So it keeps its phase.", "energies": {"about": "The film's energy over that of its crystal and the gases, for the area of its two faces, so it's their mean. The cell takes up 2 H2O, as free molecules at 0 K.", "surface_energy_J_per_m2": {"r²SCAN+rVV10": 0.94, "r²SCAN": 0.73, "PBEsol": 0.683, "LDA": 0.787, "one-shot HSE06": 0.628, "spread_as_percent_of_the_main_value": 33}, "the_compound's_usual_phase": "monoclinic (P2₁/c)", "the_film's_energy_over_that_phase's_crystal_and_the_gases_meV_per_cation": {"r²SCAN+rVV10": 254.3, "r²SCAN": 197.6, "PBEsol": 184.8, "LDA": 213.1, "one-shot HSE06": 169.9}, "coverage": "2.88 × (H2O taken up) per nm²", "energy_of_the_change_from_the_bare_film_eV": {"for": "each (H2O taken up)", "r²SCAN+rVV10": -1.972, "r²SCAN": -1.917, "PBEsol": -1.76, "LDA": -2.005, "one-shot HSE06": -1.83, "methods_agree_on_the_sign": "yes"}}, "r²SCAN+rVV10_stress": {"about": "The film's stress beyond its crystal's, as the mean of its two faces. It's positive where a face would shrink, and x is along the cell's first axis.", "surface_stress_N_per_m": {"xx": 0.35, "yy": 2.21, "xy": 0.01}}, "levels_eV": {"the_top's_vacuum_over_the_bottom's": {"r²SCAN+rVV10": -0.01, "r²SCAN": -0.01, "PBEsol": -0.01, "LDA": -0.01}, "about_the_edges": "Against the vacuum beside each face. The film's own edges are its last filled and first empty levels, wherever in the film they lie. The crystal's edges are those of the bulk, placed by the mean potential at the middle layers' cations, so they leave out surface states and confinement.", "the_film's_own_edges": {"r²SCAN+rVV10": {"top": {"ionisation_energy": 6.96, "electron_affinity": 2.3}, "bottom": {"ionisation_energy": 6.97, "electron_affinity": 2.31}, "gap": 4.67}, "one-shot HSE06": {"top": {"ionisation_energy": 7.73, "electron_affinity": 1.83}, "bottom": {"ionisation_energy": 7.74, "electron_affinity": 1.84}, "gap": 5.9}}, "the_crystal's_edges": {"r²SCAN+rVV10": {"top": {"ionisation_energy": 6.98, "electron_affinity": 2.43}, "bottom": {"ionisation_energy": 6.99, "electron_affinity": 2.44}, "gap": 4.55}, "one-shot HSE06": {"top": {"ionisation_energy": 7.72, "electron_affinity": 1.97}, "bottom": {"ionisation_energy": 7.73, "electron_affinity": 1.97}, "gap": 5.76}}, "change_in_the_crystal's_ionisation_energy_from_the_bare_film_as_the_faces'_mean": {"r²SCAN+rVV10": -0.05, "one-shot HSE06": -0.06, "methods_agree_on_the_sign": "too close to tell"}}, "r²SCAN+rVV10_structure": {"about": "Coordinations are Hoppe's effective ones, with their weighted bond lengths. An anion's charge is Bader's, with its hydrogens'. A face's anions are those down to 1.2 Å under its outer layer of cations.", "space_group_within_0.05_A": "P2_1", "its_cut_leaves_two_like_faces": true, "the_crystal": {"coordination": 6.8, "bond_A": 2.125, "bader_charge_e": 2.65, "anions": ["4 O on 3 cations at 2.08 Å, -1.30 e", "4 O on 4 cations at 2.19 Å, -1.35 e"]}, "layers_of_cations_from_the_top": {"coordination": [5.8, 6.7, 6.7, 6.8, 6.8, 6.7, 6.7, 5.8], "bond_A": [2.084, 2.125, 2.126, 2.124, 2.125, 2.126, 2.125, 2.084], "bader_charge_e": [2.63, 2.65, 2.65, 2.65, 2.65, 2.65, 2.65, 2.63]}, "spacings_between_them_A": [1.854, 2.041, 1.975, 1.966, 1.976, 2.041, 1.854], "their_changes_from_the_crystal's_percent": [-5.8, 3.7, 0.4, -0.1, 0.4, 3.7, -5.8], "each_face's_anions_and_any_foreign_ones_inside": {"top": ["4 O on 3 cations at 2.09 Å, -1.31 e", "1 OH on 1 cation at 1.97 Å, -0.65 e", "1 OH on 2 cations at 2.18 Å, -0.67 e"], "bottom": ["4 O on 3 cations at 2.09 Å, -1.31 e", "1 OH on 1 cation at 1.97 Å, -0.65 e", "1 OH on 2 cations at 2.18 Å, -0.67 e"]}, "cell_A": [[5.183, 0.0, 0.0], [0.0, 6.693, 0.0], [0.0, 0.0, 33.0]], "fractional_positions": {"H": "0.8599 0.2575 0.7879; 0.8014 0.7758 0.7657; 0.3025 0.7358 0.2341; 0.3587 0.2543 0.2121", "O": "0.9220 0.1343 0.7768; 0.9027 0.7876 0.7415; 0.7657 0.3817 0.7115; 0.2419 0.3287 0.7054; 0.2013 0.8835 0.6889; 0.6829 0.0525 0.6770; 0.7505 0.6440 0.6541; 0.2645 0.5738 0.6444; 0.3233 0.1492 0.6253; 0.8296 0.3205 0.6169; 0.7559 0.9011 0.5937; 0.2406 0.8322 0.5860; 0.1656 0.4124 0.5626; 0.6640 0.5781 0.5567; 0.7403 0.1617 0.5340; 0.2558 0.0907 0.5262; 0.3321 0.6737 0.5027; 0.8323 0.8380 0.4973; 0.7558 0.4209 0.4738; 0.2404 0.3499 0.4660; 0.1638 0.9336 0.4432; 0.6656 0.0991 0.4374; 0.7405 0.6795 0.4140; 0.2560 0.6106 0.4063; 0.3300 0.1912 0.3830; 0.8239 0.3624 0.3748; 0.7645 0.9379 0.3556; 0.2506 0.8675 0.3458; 0.1824 0.4591 0.3229; 0.7007 0.6279 0.3112; 0.7418 0.1830 0.2946; 0.2657 0.1298 0.2884; 0.4037 0.7241 0.2584; 0.4212 0.3775 0.2232", "Hf": "0.9708 0.1038 0.7178; 0.0314 0.5917 0.6975; 0.5401 0.3433 0.6608; 0.4585 0.8665 0.6422; 0.9572 0.6058 0.5970; 0.0390 0.1255 0.5823; 0.5389 0.8673 0.5382; 0.4573 0.3844 0.5213; 0.9573 0.1272 0.4787; 0.0389 0.6444 0.4617; 0.5391 0.3861 0.4177; 0.4573 0.9058 0.4029; 0.9586 0.6451 0.3577; 0.0400 0.1684 0.3392; 0.5315 0.9198 0.3024; 0.4707 0.4077 0.2821"}}, "run_times": ["a crystal's r²SCAN+rVV10 relaxation in VASP, with steps from PET-MAD (12 atoms): 473 s on 16 vCPUs (AMD EPYC).", "a search of the faces with the learned potential PET-MAD, 7 runs (48 to 54 atoms): 101 to 430 s each on 16 vCPUs (AMD EPYC, Intel Xeon).", "a film's r²SCAN+rVV10 relaxation in VASP, with steps from PET-MAD, 4 runs (48 to 54 atoms): 450 to 558 s each on 16 vCPUs (AMD EPYC, Intel Xeon).", "relaxations with the learned potential PET-MAD, 4 runs (48 to 54 atoms): 20 to 50 s each on 8 vCPUs (AMD EPYC, Intel Xeon).", "a film's single points in VASP, in r²SCAN+rVV10, r²SCAN, PBEsol and the LDA, with Bader's charges by critic2, 2 runs (48 to 54 atoms): 637 to 663 s each on 16 vCPUs (AMD EPYC).", "a film's one-shot HSE06 single point in VASP, after one in r²SCAN+rVV10, 2 runs (48 to 54 atoms): 652 to 980 s each on 16 vCPUs (AMD EPYC).", "a crystal's single points in VASP, in r²SCAN+rVV10, r²SCAN, PBEsol and the LDA, with Bader's charges by critic2 (12 atoms): 165 s on 8 vCPUs (Intel Xeon).", "a crystal's one-shot HSE06 single point in VASP, after one in r²SCAN+rVV10, 2 runs (12 atoms): 103 to 135 s each on 8 vCPUs (AMD EPYC, Intel Xeon).", "a crystal's single points in VASP, in r²SCAN+rVV10, r²SCAN, PBEsol and the LDA, with Bader's charges by critic2 (12 atoms): 176 s on 16 vCPUs (AMD EPYC).", "a film's HSE06 single point in VASP, after one in r²SCAN+rVV10 (48 atoms): 3,932 s on 32 vCPUs (AMD EPYC).", "a crystal's HSE06 single point in VASP, after one in r²SCAN+rVV10 (12 atoms): 998 s on 16 vCPUs (AMD EPYC).", "a molecule's r²SCAN+rVV10 relaxation in VASP, and its single points in the other functionals (3 atoms): 457 s on 16 vCPUs (AMD EPYC)."]}